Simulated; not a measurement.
{"formula": "NiTiSnSe3", "space_group": "P2_1/m", "property": "Bader charges", "method": {"name": "r²SCAN+rVV10, with Bader's analysis of the density", "program": "our DFT code", "known_error": "In our tests on over 100 crystals, our DFT code's and VASP's mean charges of an element differed by 0.01 e in the median, and by about 0.3 e at most, in perchlorates, where our DFT code's match a calculation with all the electrons."}, "notes": ["Sites are numbered by element in the order of the structure's list, and are given only where an element's atoms differ by 0.05 e or more.", "A Bader charge is not an oxidation state: in a salt it's usually smaller, and in an alloy it also counts how the atoms share the space.", "Our own script averages the atoms' charges, and gives any maximum of the density on a bond between two like atoms of a non-metal or metalloid to those atoms.", "Electrons between the atoms, as in an electride, count as an atom's unless the density has a maximum there.", "The values leave out spin–orbit coupling."], "caution": "The crystal's structure or ground state is in some doubt; see the notes after the results.", "structure": {"cell": {"a": 7.536, "b": 3.652, "c": 9.602, "beta": 108.52}, "sites": [["Ni", "2e", 0.0544, 0.25, 0.1168], ["Ti", "2e", 0.6804, 0.25, 0.6552], ["Sn", "2e", 0.1942, 0.25, 0.8285], ["Se", "2e", 0.0871, 0.25, 0.3681], ["Se", "2e", 0.5659, 0.25, 0.3661], ["Se", "2e", 0.7447, 0.25, 0.9269]], "relaxed_in": "r²SCAN+rVV10", "starting_structure": "a calculated one from the Alexandria database"}, "values": {"mean_charges_e": {"Ni": 0.1, "Ti": 1.67, "Sn": 0.84, "Se": -0.87}, "charges_of_unlike_sites_e": {"Se1": -0.84, "Se2": -0.95, "Se3": -0.81}, "mean_basin_volumes_Å3": {"Ni": 12.1, "Ti": 9.8, "Sn": 24.0, "Se": 26.5}}, "ground_state": {"method": "r²SCAN+rVV10", "program": "our DFT code", "energy_above_hull_meV_per_atom": 110, "magnetic_order": "none"}, "notes_on_the_results": {"notes": ["The remaining notes are on the crystal's structure and ground state.", "The ground state's bands, in r²SCAN+rVV10, touch or overlap only slightly, and that functional can close a real gap."]}, "run_times": {"this_property": ["Our DFT code, r²SCAN+rVV10 single point with Bader charges (12 atoms, 360 k-points): 17 s on 16 vCPUs (AMD EPYC)."]}}